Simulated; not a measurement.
{"formula": "Cu2Cr3GeS8", "space_group": "R-3m", "property": "surface energy and work function", "of": {"face": "(0 0 0 1)", "terminations": ["Ge, with Cu at 0.68 Å beneath it as cut", "Cu, with 3 S at 0.81 Å beneath it as cut"]}, "method": {"name": "r²SCAN on a slab", "program": "dft", "known_error": "In our r²SCAN tests on four faces of Fe and Ni, work functions were 0.25 to 1.0 eV too low, and Fe's mean surface energy matched measurement; other magnets' are untested."}, "notes": ["The slab was started in the crystal's magnetic order, and no other was tried at the face.", "The surface stress is rough: in our test on one face of a metal, it went from 0.8 to 1.9 N/m with the mesh and the thickness.", "The moments are sizes, for each element's outermost atoms, however deep those lie. Each is within a sphere whose radius is about 0.4 of its atom's shortest bond, so a change in that bond at the face changes the value by that alone.", "The cut breaks 7.1 Ge–S (2.42 Å) and 4.8 Cu–S (2.26 Å) bonds per nm², for the two new faces together.", "The slab's two sides differ, so its energy and stress are their means, and any pair of numbers is in the order of the terminations.", "The slab is bare and stoichiometric. A learned potential (PET-OMat) chose its cut and starting positions, from which r²SCAN relaxed it, with its middle held. A reconstruction may have been missed, and no other thickness was tried.", "The remaining notes are on the crystal's structure and ground state.", "Without a U, r²SCAN can turn an insulating sulfide or selenide with moments into a metal, as r²SCAN did GaV₄S₈ in our tests, though most such metals had no gap in HSE06 either.", "r²SCAN can give a metal moments that are too large, or that the real one lacks, and can choose the wrong order."], "structure": {"cell": {"a": 6.971, "c": 17.23}, "sites": [["Cu", "6c", 0, 0, 0.3728], ["Cr", "9d", 0.5, 0, 0.5], ["Ge", "3a", 0, 0, 0], ["S", "6c", 0, 0, 0.2417], ["S", "18h", 0.1578, 0.8422, 0.0867]], "relaxed_in": "r²SCAN", "starting_structure": "a guess, made by putting other elements into another crystal's structure, and relaxing or resizing it with learned potentials", "slab": {"atoms": 28, "thickness_A": 11.5, "surface_cell": {"a": 6.97, "b": 6.97, "gamma": 120.0}}}, "values": {"mean_surface_energy_J_per_m2": 0.66, "work_function_eV": [5.0, 5.96], "mean_tensile_surface_stress_averaged_over_directions_N_per_m": 0.0, "outer_atoms_move_out_from_slab_middle_A": [{"Ge": 0.04}, {"Cu": -0.55}], "moment_within_spheres_of_topmost_atoms_μB": [{"Cr": 2.7}, {"Cr": 2.52}], "their_moment_within_spheres_in_the_crystal_μB": [{"Cr": 2.68}, {"Cr": 2.68}]}, "ground_state": {"method": "r²SCAN", "program": "dft", "energy_above_hull_meV_per_atom": 0, "magnetic_order": "antiferromagnetic"}, "notes_on_the_results": {"notes": ["Another cut of this face gives 0.67 J/m²."]}, "run_times": {"this_property": ["The learned potential PET-OMat, first guess at the structure, which DFT may not use (28 atoms): 11 s on 4 vCPUs (AMD EPYC).", "The learned potential PET-OMat, screening and relaxations of candidate slabs, 4 runs: from 78 s (at most 96 atoms, 1 face) to 5.7 min (at most 96 atoms, 7 faces) on 16 vCPUs, summing to 10 min.", "r²SCAN relaxation in a fixed cell, 6 runs (spin-polarised, cell with vacuum): from 51 s (28 atoms, 36 k-points, 5 steps) to 12 min (84 atoms, 18 k-points, 6 steps) on 16 vCPUs, summing to 28 min.", "r²SCAN single point, 10 runs (spin-polarised): from 22 s (28 atoms, 64 k-points, cell with vacuum) to 9.6 min (84 atoms, 32 k-points, cell with vacuum) on 16 vCPUs, summing to 38 min.", "Together these used 20 vCPU-hours.", "These runs were for 6 cuts of its faces together."]}}